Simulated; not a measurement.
{"title": "Selective deposition: binding and first reactions of MoOF₄ [tetrafluorooxomolybdenum] on bare Co(0001)", "notation": "A star marks what is bound to the surface.", "series": [{"series": "Selective deposition: MoOF₄ [tetrafluorooxomolybdenum] on each surface", "what_changes": "the surface"}, {"series": "Selective deposition: each precursor on bare Co(0001)", "what_changes": "the precursor"}], "method": {"slab": "The slab was cut from the bulk crystal, with 4 atomic layers. The lowest 2 are held at the bulk's places. For this record DFT relaxed all but the 32 held atoms of the slab's 64 (Co₆₄), in a periodic cell of 9.85 by 9.85 Å at 120° (0.84 nm²) that is 25 Å high.", "dft": "Plane-wave PAW DFT in our DFT code, with a cutoff of 570 eV (around which the plane waves fade out), a 3×3 mesh of k-points shifted from Γ by 0.5 and 0.5 of a step, Gaussian smearing of 0.2 eV and a dipole correction. Each gas is one molecule in a box, at the same cutoff. Structures were converged on r²SCAN+rVV10's own forces, to 0.03 eV/Å unless a doubt says otherwise, by our optimiser, in which a learned potential only chooses the next point. Each energy is then a single point with a search for lower electronic states, magnetic ones included. That search keeps the slab's magnetic order.", "search_for_poses": "Poses of the whole molecule were proposed by the learned potential PET-MAD-S 1.6.0, the learned potential PET-OMat-S 1.0.0 and another learned potential, from 288 starts and by brief heating. DFT relaxed 6 of the lowest. The bound state is the lowest that stayed whole, of those and of the reactions' own starts, and a lower one may exist.", "search_for_reactions": "The sorts of reaction were chosen by rule, from the molecule's groups and the face's sites. Each was searched with the potential PET-MAD (PET-MAD-S 1.6, learned from r²SCAN without spin), with D3(BJ) added, from many docked starts at a few sites of each kind and from the lowest poses, by climbing from half-made bonds and by driving them. DFT followed the likeliest paths of the likeliest sorts, going by their tops and by how firmly their products are held. A product is its own path's, and a lower one may lie at another site. A saddle has a negative curvature in DFT, and was followed down on both sides. No barrier was searched for between the gas, the bound state and a path's own start. A lower path, or another reaction altogether, may exist.", "warnings": "The optimiser's points go through the program's interface for dynamics, which can warn of a trajectory's energy whenever the search jumps to an unrelated structure. A real change of electronic state at a given structure shows against its single point, and is then listed as a doubt.", "states": "All of these are r²SCAN+rVV10's, unless a key names another method. An atom's number is its place in the cell, and a bonded neighbour is any atom within about 1.3 times the sum of the covalent radii, which at a saddle can be a mere contact. Energies count from the surface before the step, with any arriving gas far away. An imaginary wavenumber is from DFT's curvature along a direction that the optimiser's model gave, so its size is a lower limit. Atoms' moments are Hirshfeld's. Where a molecule has no bound empty level, its LUMO is a state of its box. A d band's centre is taken from 10 eV below the Fermi level to 5 eV above. The dipole is the whole cell's, and is positive where its positive end is on top. Positions are those of the molecule and the atoms that hold it, with the vacuum along +z."}, "known_errors": ["This method's transition states missed our check against measurements: r²SCAN+rVV10 put 18 of 19, mostly of small molecules on silicon and metals, lower against the gas than experiments do, and was off by 0.38 eV on average (76% of their mean size, or 3.7 decades in a rate at 250 °C), and rev-vdW-DF2 by 0.30 eV (59%). A second check judged r²SCAN+rVV10's mean errors by pass marks that we fixed beforehand. Its measurements are mostly of small molecules, and its desorptions mostly of weakly bound ones, near 200 K. The 55 free-energy barriers to desorption from metals were 22% off, mostly too high, which passes, but is no better than guessing one value for all (rev-vdW-DF2 was 30% off, mostly too low, and misses). Without Au and Ag r²SCAN+rVV10's error is 32%, which would miss. The 31 on bare oxides and graphite were 18% off, which passes (rev-vdW-DF2 was 29% off, and misses). The 20 prefactors of desorption were 1.5 decades off, mostly too high, which only just passes, but is no better than guessing one value for all. The 16 free-energy barriers to a first reaction on metals were 26% off, mostly too low, which misses (rev-vdW-DF2 was 26% off, mostly too low, and misses). The 14 free-energy barriers to a layer's decomposition on metals were 51% off, mostly too high, which misses, and is no better than guessing one value for all (rev-vdW-DF2 was 50% off, and misses). The worst was four times too high, in a perfect layer that left its fragments no free site, and 3 more layers gave no value. The 10 chances that a precursor reacts at a collision were 4.2 decades off, too high in 8, which misses, and is no better than guessing one value for all (rev-vdW-DF2 was 4.0 decades off, too high in 8, and misses). About half of those references are our estimates from the dose that saturates a face, whereas the calculation is for its best site. The 12 chances that H₂ or CH₄ reacts at a collision with a metal were 1.6 decades off, too high in 12, which passes (rev-vdW-DF2 was 1.0 decades off, too high in 10, and passes). The 43 full layers' densities were 27% off, which misses. On metals the outcome was right for 42 of 43 molecules that react on heating, and 18 of 27 that leave whole, which misses. Another 5 of its slowest cases hadn't ended. No rate was checked for a precursor of Mo, Ru or Hf, on a native oxide, or for any precursor on a layer.", "In r²SCAN+rVV10, 39 bound states moved by 0.02 eV on average (1% of the binding), and by 0.2 eV at most. The tops of 34 fastest reactions moved by 0.11 eV (11% of the barrier): four were lower by 0.1 to 0.5 eV, and three were higher, the worst by 0.8 and 1.2 eV. Once a slower reaction's top fell by 0.5 eV, which made it the fastest. Both searches share their potentials and their rules for sites, so they can miss the same path.", "Four cases with cobalt's spin, three of them on its oxide, were repeated in VASP as r²SCAN+rVV10 single points. Of their 14 energies, 12 agree within 0.03 eV (by 1% of their mean size, on average). The other two are 0.4 and 1.1 eV higher in VASP (32% and 24%), which kept another spin in the first, and probably another electronic state in the second. Two repeats on the metal didn't finish.", "Outside the rates, energies are electronic ones, extrapolated to no smearing, with no zero-point, thermal or entropy terms and no spin–orbit coupling. They hold for this slab and coverage, and the slab's size wasn't varied for this case.", "The face is one ideal slab, without steps, defects or impurities other than any that its description names, and it carries one such molecule in each cell.", "These are calculated steps on ideal slabs, and no forecast of whether or where a film grows, even where the methods agree. A rule that we built on such steps called 22 of 50 published cases of selective deposition rightly (44%), where always saying “no selectivity” gets 25."], "binding": {"value": {"quantity": "adsorption energy, which is negative where it binds. With its sign turned it's the barrier to desorption, if none lies in the way of adsorption", "eV": {"r²SCAN+rVV10": -1.82, "optB88-vdW": -1.2, "rev-vdW-DF2": -1.09, "RPBE": 0.46}}, "relaxed_poses_above_the_lowest_in_r²SCAN+rVV10_eV": "0.00, 0.00, 0.01 (it reacted), 0.02 (it reacted), 0.11, 0.24. These are the relaxations' own energies, before any search for a lower magnetic state.", "held_by": "4 bonds between its Mo and the face's Co, 3 bonds between its O and the face's Co and 3 bonds between its F and the face's Co", "shortest_distances_Å": {"its Mo to the face's Co": 2.36, "its O to the face's Co": 1.94, "its F to the face's Co": 2.03}, "its_most_stretched_bond": "Mo–O, by 23%", "states": {"the surface alone": {"bonded_neighbours_Å": {"Co49": "9 Co at 2.39 to 2.46"}, "bader_charges_e": {"Co49": -0.02}, "moments_muB": {"cell": 114.56, "Co49": 1.8}, "work_function_eV": 5.11, "d_band_centres_from_the_fermi_level_eV": {"Co49": -1.72}, "cell's_moment_by_method_muB": {"r²SCAN+rVV10": 114.6, "rev-vdW-DF2": 106.6, "optB88-vdW": 106.2, "RPBE": 107.5}, "dipole_e_Å": 0.02}, "the free molecule": {"bonded_neighbours_Å": {"Mo65": "O66 1.65, F69 1.84, F67 1.84, F68 1.84, F70 1.84", "O66": "Mo65 1.65"}, "bader_charges_e": {"Mo65": 3.0, "O66": -0.69}, "homo_lumo_gap_eV": {"r²SCAN+rVV10": 4.72}}, "the bound molecule": {"bonded_neighbours_Å": {"Co49": "O66 1.94, 9 Co at 2.31 to 2.54, Mo65 2.36", "Mo65": "F68 1.86, F70 1.98, F67 1.99, F69 2.02, O66 2.03, Co49 2.36, Co53 2.71, Co54 2.85, Co52 3.10", "O66": "Co49 1.94, Co61 1.97, Co50 1.97, Mo65 2.03"}, "bader_charges_e": {"Co49": 0.01, "Mo65": 2.22, "O66": -1.08, "sum over the atoms from the gas": -1.52}, "moments_muB": {"cell": 113.61, "Co49": 1.52, "Mo65": -1.41, "O66": 0.09}, "work_function_eV": 5.94, "dipole_e_Å": -0.36}}, "vibrations": {"method": "r²SCAN+rVV10, harmonic, with imaginary wavenumbers written as negative", "moving_atoms": "F4MoO", "zero_point_energy_less_the_reactants_eV": -0.03, "wavenumbers_per_cm": [659, 500, 486, 456, 443, 439, 317, 293, 275, 236, 198, 189, 154, 140, 109, 95, 68, 59]}, "positions_Å": "Co49 1.23 0.71 11.86; Co50 -0.03 2.87 12.06; Co52 2.43 -1.44 12.15; Co53 3.76 0.71 12.09; Co54 2.49 2.90 12.12; Co61 -1.24 0.68 12.09; Mo65 1.95 0.93 14.10; O66 0.13 1.36 13.32; F67 2.28 2.89 14.14; F68 1.34 0.92 15.85; F69 1.87 -1.09 14.10; F70 3.91 0.67 14.17"}, "reactions": [{"sort": "scission of its Mo–F bond", "equation": "MoOF₄ → MoOF₃* + F*", "reacting_bonds": {"where_the_path's_search_began": "with only the ligand brought to a Co atom bonded to nine Co", "bonds_to_break": ["Mo65–F69"], "pairs_that_the_search_drew_together": ["F69–Co58"]}, "outcome": "No barrier was found along this path. DFT followed it downhill to the reacted state. It starts 0.30 eV below the reactants apart, with the gas's nearest atom 3.3 Å from one of the surface's. The product has a lower form, which a learned potential found and DFT relaxed, and the way to it wasn't calculated. The reaction energy is that form's.", "values": [{"quantity": "reaction energy with all the products on the surface, from the reactants apart", "eV": {"r²SCAN+rVV10": -2.24, "optB88-vdW": -1.62, "rev-vdW-DF2": -1.52, "RPBE": -0.08}}], "states": [{"state": "the path's start", "is": "no minimum, but the point from which DFT's free relaxation began, as the potential's search placed it", "energy_eV": -0.3, "lengths_Å": {"Mo65–F69": 1.86, "F69–Co58": 3.31}}, {"state": "the path's end", "is": "a minimum", "energy_eV": -1.83, "lengths_Å": {"Mo65–F69": 2.65, "F69–Co58": 2.13}, "bonded_neighbours_Å": {"Co58": "F69 2.13, 9 Co at 2.38 to 2.57, Mo65 2.42", "Mo65": "O66 1.73, F67 1.86, F68 1.97, F70 1.97, Co58 2.42, Co54 2.60, Co53 2.91, Co59 3.02", "F69": "Co62 2.02, Co63 2.06, Co58 2.13"}, "bader_charges_e": {"Co58": 0.0, "Mo65": 2.19, "F69": -0.72, "sum over the atoms from the gas": -1.37}, "moments_muB": {"cell": 114.81, "Co58": 1.63, "Mo65": -0.51, "F69": 0.1}, "work_function_eV": 5.73, "dipole_e_Å": -0.27, "other_bonds_since_the_reactants": "Co53–Mo65, Co53–F68, Co54–Mo65, Co54–O66, Co58–Mo65, Co59–Mo65, Co59–F70, Co62–F69 and 1 more formed"}, {"state": "the settled product", "bonded_neighbours_Å": {"Co58": "Mo65 2.32, 9 Co at 2.37 to 2.59", "Mo65": "O66 1.75, F67 1.86, F68 1.97, F70 1.97, Co58 2.32, Co54 2.65, Co53 2.91, Co59 2.96", "F69": "Co50 2.01, Co51 2.03, Co62 2.04"}, "bader_charges_e": {"Co58": -0.27, "Mo65": 2.12, "F69": -0.71}, "moments_muB": {"cell": 114.87, "Co58": 1.38, "Mo65": -0.46, "F69": 0.11}, "work_function_eV": 5.75, "dipole_e_Å": -0.27}], "positions_Å": {"the settled product": "Co50 0.00 2.81 12.04; Co51 8.62 5.03 12.04; Co53 3.71 0.68 12.13; Co54 2.38 2.84 12.03; Co58 4.97 2.85 11.94; Co59 3.72 5.01 12.13; Co62 7.34 2.83 12.06; Mo65 4.06 2.81 14.08; O66 2.31 2.84 13.97; F67 5.31 2.79 15.46; F68 4.04 0.84 14.20; F69 8.63 3.56 13.44; F70 4.10 4.78 14.20"}}, {"sort": "scission of its Mo–O bond", "equation": "MoOF₄ → MoF₄* + O*", "reacting_bonds": {"where_the_path's_search_began": "with the molecule's Mo brought to a Co atom bonded to nine Co, and its O to a Co atom bonded to nine Co", "bonds_to_break": ["Mo65–O66"], "pairs_that_the_search_drew_together": ["Mo65–Co58", "O66–Co54"]}, "outcome": "Two saddles were found on the path.", "values": [{"quantity": "barrier, from the bound molecule to the highest saddle", "eV": {"r²SCAN+rVV10": 0.77, "optB88-vdW": 0.7, "rev-vdW-DF2": 0.7, "RPBE": 0.67}, "agreement": "The slab's 3 methods with dispersion span 0.07 eV, or 9% of r²SCAN+rVV10's value."}, {"quantity": "energy of the highest saddle, from the reactants apart", "eV": {"r²SCAN+rVV10": -1.05, "optB88-vdW": -0.5, "rev-vdW-DF2": -0.39, "RPBE": 1.13}}, {"quantity": "reaction energy with all the products on the surface, from the reactants apart", "eV": {"r²SCAN+rVV10": -1.64, "optB88-vdW": -1.23, "rev-vdW-DF2": -1.13, "RPBE": 0.41}}], "states": [{"state": "saddle 1", "is": "a saddle", "energy_eV": -1.05, "lengths_Å": {"Mo65–O66": 3.0, "Mo65–Co58": 2.71, "O66–Co54": 2.37}, "imaginary_wavenumber_per_cm": 201, "bonded_neighbours_Å": {"Co54": "Mo65 2.28, 9 Co at 2.40 to 2.60", "Co58": "F69 2.09, 9 Co at 2.39 to 2.60, Mo65 2.71", "Mo65": "F67 1.85, F69 1.94, F68 1.99, F70 1.99, Co54 2.28, Co58 2.71, Co59 2.91, Co53 2.99", "O66": "Co49 1.80, Co50 1.80"}, "bader_charges_e": {"Co54": -0.1, "Co58": 0.11, "Mo65": 2.0, "O66": -0.99, "sum over the atoms from the gas": -1.63}, "moments_muB": {"cell": 114.02, "Co54": 1.38, "Co58": 1.77, "Mo65": -1.32, "O66": 0.31}, "work_function_eV": 5.69, "dipole_e_Å": -0.25, "other_bonds_since_the_reactants": "Co49–O66, Co50–O66, Co53–Mo65, Co53–F68, Co58–F69, Co59–Mo65 and Co59–F70 formed"}, {"state": "the path's end", "is": "a minimum", "energy_eV": -1.64, "lengths_Å": {"Mo65–O66": 4.54, "Mo65–Co58": 2.71, "O66–Co54": 3.96}, "bonded_neighbours_Å": {"Co54": "Mo65 2.20, 9 Co at 2.38 to 2.58", "Co58": "F69 2.07, 9 Co at 2.38 to 2.58, Mo65 2.71", "Mo65": "F67 1.86, F69 1.96, F70 1.96, F68 1.96, Co54 2.20, Co58 2.71, Co53 2.89, Co59 2.92", "O66": "Co62 1.85, Co61 1.85, Co50 1.86"}, "bader_charges_e": {"Co54": -0.31, "Co58": 0.13, "Mo65": 1.96, "O66": -1.01, "sum over the atoms from the gas": -1.7}, "moments_muB": {"cell": 114.87, "Co54": 1.2, "Co58": 1.81, "Mo65": -0.92, "O66": 0.31}, "work_function_eV": 5.61, "dipole_e_Å": -0.21, "other_bonds_since_the_reactants": "Co50–O66, Co53–Mo65, Co53–F68, Co54–Mo65, Co58–F69, Co59–Mo65, Co59–F70, Co61–O66 and 1 more formed"}]}], "rates": {"about": "Rates are by transition-state theory, from each named method's energies on r²SCAN+rVV10's structures, with a value for each temperature. The spread is the range of the methods' logarithms. rev-vdW-DF2 and optB88-vdW are close kin, so their agreement shows little. Gases are ideal, with their translation, rigid rotation, symmetry number and spin. Calculated vibrations are r²SCAN+rVV10's harmonic ones, of the whole molecule and of the surface's light atoms that it engages. A small imaginary one counts as real, and any under 50 cm⁻¹ is raised to that. Estimated vibrations come from a rule of ours, which turns a gas's rigid motions into soft vibrations and is fitted to calculated ones, so their prefactors are only typical ones. On 919 calculated states, most of them outside that fit, it misses the free energy's thermal part by 12% on average (about 13-fold in a rate at 280 °C), and by far more with bulky ligands, so it's shifted to match a like calculated state where there is one. Every site is taken to cover 0.2 nm², to match the calculated one, to ignore its neighbours and to trap each molecule that strikes it while it's empty. Desorption follows from that by detailed balance. “At once” marks a constant over kT/h, about 10¹³ s⁻¹, where this theory fails and no spread is given. A reaction's rate is how fast an unreacted site is converted for good, if that were its only reaction. A product can fall back until its by-product leaves, or until a further step uses it up, which is assumed to take a second. Only the time that a site spends unreacted is counted, so a rate can exceed that step's. A reaction with no barrier, whose product lies below the bound molecule, is taken straight from the gas, with no wait as that molecule, so its rate is an upper limit. The rate includes the wait for a molecule, so it can't exceed the collisions, and methods that all reach that limit may still differ on the barrier. Tunnelling, other conformers and a weakly bound molecule's free gliding are left out, so the spread isn't the whole error. These are single steps on an ideal face, and not rates of growth.", "celsius": [150, 250, 350, 450], "gas_pressure_Pa": 10, "log10_collisions_with_a_site_per_second": [4.3, 4.2, 4.2, 4.2], "the_whole_molecule": {"vibrations": "calculated", "entropy_of_adsorption_J_per_mol_K_at_250_C_and_1_bar": -175, "desorption": {"log10_prefactor_per_second_at_250_C": 17.1, "arrhenius_activation_energy_eV_at_250_C": {"r²SCAN+rVV10": 1.75, "rev-vdW-DF2": 1.02, "optB88-vdW": 1.13}, "log10_rate_constant_per_second": {"r²SCAN+rVV10": [-3.7, 0.3, 3.0, 4.9], "rev-vdW-DF2": [5.0, 7.3, 8.9, 10.0], "optB88-vdW": [3.6, 6.2, 8.0, 9.2], "spread": [8.7, 7.0, 5.9, 5.1]}}, "log10_share_of_sites_taken_if_it_did_not_react": {"r²SCAN+rVV10": [0.0, 0.0, 0.0, -0.8], "rev-vdW-DF2": [-0.8, -3.1, -4.7, -5.8], "optB88-vdW": [-0.1, -2.0, -3.8, -5.0], "spread": [0.8, 3.1, 4.7, 5.0]}}, "reactions": [{"equation": "MoOF₄ → MoOF₃* + F*", "note": "No barrier was found on the path to its product. By r²SCAN+rVV10 at 450 °C its product mostly falls back, so its rate rests on the assumed further step, and would be higher if that is quicker, as when its parts move apart on the metal or one of them desorbs.", "vibrations": "calculated", "log10_rate_of_first_reaching_its_product_per_site_per_second": {"r²SCAN+rVV10": [4.3, 4.2, 4.2, 4.2], "rev-vdW-DF2": [4.3, 4.2, 4.2, 4.2], "optB88-vdW": [4.3, 4.2, 4.2, 4.2], "spread": [0.0, 0.0, 0.0, 0.0]}, "log10_rate_per_site_per_second_if_it_were_the_only_reaction": {"r²SCAN+rVV10": [4.3, 4.2, 4.0, 2.1], "rev-vdW-DF2": [4.0, 1.0, -1.3, -2.9], "optB88-vdW": [4.2, 1.9, -0.5, -2.2], "spread": [0.3, 3.2, 5.3, 5.0]}}, {"equation": "MoOF₄ → MoF₄* + O*", "note": "By r²SCAN+rVV10 at 150 °C its product mostly falls back, so its rate rests on the assumed further step, and would be higher if that is quicker, as when its parts move apart on the metal or one of them desorbs.", "vibrations": "calculated and estimated", "over_its_transition_state_from_the_bound_molecule": {"log10_prefactor_per_second_at_250_C": 13.1, "log10_rate_constant_per_second": {"r²SCAN+rVV10": [3.3, 5.2, 6.5, 7.4], "rev-vdW-DF2": [4.1, 5.8, 7.0, 7.9], "optB88-vdW": [4.1, 5.8, 7.0, 7.9], "spread": [0.8, 0.6, 0.5, 0.5]}}, "log10_rate_per_site_per_second_if_it_were_the_only_reaction": {"r²SCAN+rVV10": [-2.3, -1.8, -1.6, -2.1], "rev-vdW-DF2": [-0.5, -2.8, -4.5, -5.6], "optB88-vdW": [0.1, -1.8, -3.6, -4.9], "spread": [2.4, 1.0, 2.9, 3.5]}}]}, "run_times": ["placing of the adsorbate's starts, by geometry alone: 2 s on 4 vCPUs (Intel Xeon).", "relaxations with a learned potential, and not DFT, 2 runs (70 atoms): 4 to 13 s each on one shared H100.", "anneals by molecular dynamics, and relaxations with a learned potential, and not DFT, 3 runs (70 atoms): 19 to 59 s each on one shared H100.", "search for poses with the learned potential PET-MAD-S 1.6.0 and D3 (70 atoms): 620 s on 16 vCPUs (AMD EPYC).", "search for poses with the learned potential PET-OMat-S 1.0.0 and D3 (70 atoms): 524 s on 16 vCPUs (AMD EPYC).", "r²SCAN+rVV10 relaxation in our DFT code, with the learned potential PET-OMat choosing the steps (64 atoms): 748 s on 16 vCPUs (Intel Xeon).", "r²SCAN+rVV10 single point in our DFT code, with a search for lower electronic states, 11 runs (64 to 70 atoms): 399 to 2,560 s each on 16 vCPUs (AMD EPYC, Intel Xeon).", "r²SCAN+rVV10 relaxation of a molecule in our DFT code, with the learned potential PET-MAD choosing the steps (6 atoms): 30 s on 8 vCPUs (AMD EPYC).", "r²SCAN+rVV10 single point of a molecule in our DFT code, with a search for lower electronic states (6 atoms): 47 s on 8 vCPUs (AMD EPYC).", "r²SCAN+rVV10 relaxation in our DFT code, with the learned potential PET-MAD choosing the steps, 8 runs (70 atoms): 924 to 3,079 s each on 16 vCPUs (AMD EPYC, Intel Xeon).", "search for the step's paths with the learned potential PET-MAD and D3(BJ), 2 runs (70 atoms): 1,095 to 1,775 s each on 32 vCPUs (AMD EPYC, Intel Xeon).", "r²SCAN+rVV10 search for saddles and their ends in our DFT code, with the learned potential PET-MAD choosing the steps, 2 runs (70 atoms): 2,202 to 55,860 s each on 32 vCPUs (Intel Xeon).", "rev-vdW-DF2 single point in our DFT code, with a search for lower electronic states, 4 runs (64 to 70 atoms): 172 to 719 s each on 16 vCPUs (AMD EPYC, Intel Xeon).", "optB88-vdW single point in our DFT code, with a search for lower electronic states, 4 runs (64 to 70 atoms): 202 to 615 s each on 16 vCPUs (AMD EPYC, Intel Xeon).", "RPBE single point in our DFT code, with a search for lower electronic states, 4 runs (64 to 70 atoms): 142 to 456 s each on 16 vCPUs (AMD EPYC, Intel Xeon).", "rev-vdW-DF2 single point of a molecule in our DFT code, with a search for lower electronic states (6 atoms): 29 s on 8 vCPUs (AMD EPYC).", "optB88-vdW single point of a molecule in our DFT code, with a search for lower electronic states (6 atoms): 25 s on 8 vCPUs (AMD EPYC).", "RPBE single point of a molecule in our DFT code, with a search for lower electronic states (6 atoms): 22 s on 8 vCPUs (Intel Xeon).", "rev-vdW-DF2 single points on 4 structures in our DFT code, with a search for lower electronic states (70 atoms): 1,653 s on 16 vCPUs (AMD EPYC).", "optB88-vdW single points on 4 structures in our DFT code, with a search for lower electronic states (70 atoms): 3,807 s on 16 vCPUs (Intel Xeon).", "RPBE single points on 4 structures in our DFT code, with a search for lower electronic states (70 atoms): 2,393 s on 16 vCPUs (Intel Xeon).", "r²SCAN+rVV10 force constants by finite differences in our DFT code, 4 runs (70 atoms): 2,426 to 4,271 s each on 16 vCPUs (AMD EPYC, Intel Xeon).", "r²SCAN+rVV10 force constants by finite differences in our DFT code (6 atoms): 301 s on 8 vCPUs (Intel Xeon)."]}